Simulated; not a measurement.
{"formula": "Hg3BeSe4", "space_group": "I-42m", "property": "piezoelectric response", "method": {"name": "r²SCAN+rVV10, from the Berry phases and stresses of strained cells, the Born charges and the vibrations at Γ, at 0 K, with the response to a field in r²SCAN", "program": "dft", "known_error": "In our tests of r²SCAN on three crystals like wurtzite, d₃₃ was 2 to 20% from the measured one, and a soft crystal's coefficients, or those whose electrons' and atoms' parts largely cancel, can be much further off."}, "notes": ["The coefficients are the independent ones of one domain, in Voigt's notation, with x along a and y in the plane of a and b. e is for a held strain, and d for a free crystal.", "The values leave out spin–orbit coupling."], "caution": "Some of these results are doubtful; see the notes after them.", "values": {"largest_longitudinal_e_C_per_m2": null, "largest_longitudinal_d_pC_per_N": null, "largest_shear_d_pC_per_N": null, "size_of_hydrostatic_d_pC_per_N": null, "largest_longitudinal_g_mV_m_per_N": null, "largest_thickness_coupling_k2_percent": null, "largest_shear_thickness_coupling_k2_percent": null, "largest_clamped_film_e31f_C_per_m2": null, "largest_harvesting_figure_GPa": null, "e_C_per_m2": null, "d_pC_per_N": null}, "structure": {"cell": {"a": 5.894, "c": 11.666}, "sites": [["Hg", "2a", 0, 0, 0], ["Hg", "4d", 0, 0.5, 0.25], ["Be", "2b", 0, 0, 0.5], ["Se", "8i", 0.2191, 0.2191, 0.3886]], "relaxed_in": "r²SCAN+rVV10", "starting_structure": "a calculated one from the Alexandria database"}, "ground_state": {"method": "r²SCAN+rVV10", "program": "dft", "energy_above_hull_meV_per_atom": 38, "magnetic_order": "none"}, "notes_on_the_results": {"notes": ["The numbers that follow are only as calculated, and are too unsure to count as results. In r²SCAN+rVV10 the least direct gap is only 0.30 eV, just under our limit of 0.3 eV, below which the response to a field may not be converged.", "Piezoelectric stress coefficients, with x along a and y in the plane of a and b: e₁₄ = −0.62 and e₃₆ = −0.16 C/m². Strain coefficients, for a free crystal, as calculated but too unsure to count: d₁₄ = −26.3 and d₃₆ = −5.8 pC/N.", "Elastic constants, with the atoms free and no field: C₁₁ = 75.9, C₁₂ = 52.1, C₁₃ = 51.9, C₃₃ = 73.6, C₄₄ = 23.7 and C₆₆ = 28.2 GPa.", "The longitudinal e is largest in size along (x, y, z) = (0.58, 0.58, 0.58), at −0.54 C/m². Of that, +1.05 comes from the electrons with the atoms held, and −1.59 from the atoms' shifts.", "The coupling k² of a plate's longitudinal thickness vibration is too unsure to count as a result, since a strain or a vibration is so soft that a small error in its stiffness would change it by more than a quarter. A shear thickness vibration's k² is too unsure to count as a result, since a small error in the forces would change it by more than a quarter.", "In a film that its substrate holds in the plane, the transverse coefficient e₃₁,f, which is the charge on its faces for a stretch in the plane, is up to 0.67 C/m² in size, with the film's normal along (x, y, z) = (0.55, 0.55, 0.62). With that normal, e₃₁,f is +0.67 C/m² for a stretch along (x, y, z) = (−0.44, −0.44, 0.78), against +0.39 for one across that. Of the +0.67, −0.99 comes from the electrons with the atoms held, and +1.66 from the atoms' shifts. Its square over the permittivity is too unsure to count as a result, since a small error in the forces would change that by more than a quarter.", "In size, the largest longitudinal d is 11.2 pC/N, along (x, y, z) = (0.58, 0.58, 0.58). The largest voltage coefficient g of a plate with electrodes on its faces, which is d over the free crystal's permittivity, both along its normal, is 56.7 mV m/N, along (x, y, z) = (0.56, 0.56, 0.60). The largest shear coefficient of any cut is 26.3 pC/N in size, with the field along a, and the shear in the plane normal to the field. The crystal isn't polar, so an equal pressure on all sides gives no polarisation.", "Those oversensitive figures came out as follows: the longitudinal k² 1.6%, the shear k² 7.8% and e₃₁,f²/ε 2.3 GPa.", "The remaining notes are on the crystal's structure and ground state.", "In r²SCAN+rVV10, a gap as narrow as this crystal's is often half the real one, or less."]}, "run_times": {"this_property": ["r²SCAN+rVV10 finite-difference Γ-point phonons with their ground state (8 atoms, 200 k-points): 96 s on 16 vCPUs (AMD EPYC).", "r²SCAN DFPT permittivity and Born charges with their ground state (8 atoms, 200 k-points, further k-points of its own for the field's response): 38 s on 16 vCPUs (AMD EPYC).", "r²SCAN+rVV10 single point with Berry-phase polarisation (8 atoms, 8×8×8 k-mesh): 69 s on 4 vCPUs (AMD EPYC).", "r²SCAN+rVV10 single point with Berry-phase polarisation, 4 runs (8 atoms, 8×8×8 k-mesh): 37 to 65 s each on 16 vCPUs (AMD EPYC), summing to 3.4 min.", "Together these used 95 vCPU-minutes."]}}